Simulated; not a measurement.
{"formula": "Ca2InIrO6", "space_group": "P2_1/c", "property": "Mössbauer parameters", "of": {"nucleus": "193Ir"}, "method": {"name": "r²SCAN", "program": "dft", "known_error": "These runs use the DFT code's usual PAW data, as the ground state did."}, "notes": ["The hyperfine field rests on the calculated magnetic order, leaves out its orbital and dipolar parts, which can be as large, and isn't given as a value. It has hardly been tested at this nucleus, and may be several times off.", "Spin–orbit coupling is left out, which can move the gradients at and beside In and Ir. In our tests it moved some heavy elements' by next to nothing, and Bi's in Bi₂Se₃ by over half.", "The gradients are those of the magnetic state, whose order, uneven filling of the orbitals or slight distortion can give a site a gradient or an asymmetry that the structure's symmetry forbids.", "The gradient at Ir depends on how its open d shell is filled, which spin–orbit coupling, left out here, can change. In our tests on four salts of Fe with nearly degenerate d orbitals, the splittings were mostly 1.6 to 3 times too large.", "A range runs over a site's atoms, which the magnetic state makes differ.", "The remaining notes are on the crystal's structure and ground state.", "The magnetic orders were compared without spin–orbit coupling, which is strong on Ir, and can change which is lowest.", "r²SCAN can choose the wrong magnetic order, or give one to a crystal that really has none."], "caution": "The crystal's structure or ground state is in some doubt; see the notes after the results.", "values": {"sites": {"Ir": {"isomer_shift_mm_per_s": {"from": -0.18, "to": -0.15}, "quadrupole_splitting_mm_per_s": {"from": 3.67, "to": 3.94}, "Vzz_1e21_V_per_m2": {"from": 23.7, "to": 25.1}, "asymmetry": {"from": 0.1, "to": 0.33}, "contact_hyperfine_field_T": null}}}, "structure": {"cell": {"a": 5.457, "b": 5.712, "c": 9.507, "beta": 124.29}, "sites": [["Ca", "4e", 0.2641, 0.0592, 0.7499], ["In", "2a", 0, 0, 0], ["Ir", "2d", 0.5, 0, 0.5], ["O", "4e", 0.1519, 0.0471, 0.2603], ["O", "4e", 0.2625, 0.6846, 0.0497], ["O", "4e", 0.3773, 0.2098, 0.0622]], "relaxed_in": "r²SCAN", "starting_structure": "a calculated one from the Alexandria database"}, "ground_state": {"method": "r²SCAN", "program": "dft", "energy_above_hull_meV_per_atom": 36, "magnetic_order": "antiferromagnetic"}, "notes_on_the_results": {"notes": ["The parameters are for atoms at rest. Velocities are for the γ ray of 73 keV. The splitting has the sign of eQVzz, for the ground level's tabulated quadrupole moment Q of +751 mb (Stone, IAEA, INDC(NDS)-0833, 2021).", "At Ir the calculation gives a contact hyperfine field of size 64.5 T.", "By Löwdin's projections in the DFT code, Ir's d orbitals hold 6.74 electrons, and dxy + dx²−y² − (dxz + dyz)/2 − dz² is +0.49, with z along the axis of Vzz. These counts move charge from anions to cations, so they compare only between sites with like neighbours, and to about 0.03 electron. A positive imbalance makes Vzz more positive, but uneven p orbitals, which aren't counted, often outweigh it.", "The isomer shift is against Ir metal, from the density at the nucleus by a straight line that is fitted to the measured shifts of 7 sites. So few sites make the known error itself unsure, and five of them are complex ions, which we calculated in salts of our own choice.", "The remaining notes are on the crystal's structure and ground state.", "The ground state's band edges weren't searched for again with spin–orbit coupling, so its gap with that may be too wide.", "Without a U, the gap in r²SCAN of a compound with moments on an open d shell can be several times too narrow.", "By the formula's charges, its Ir has four 5d electrons, and in an octahedron spin–orbit coupling usually leaves such an ion with no moment (J = 0). So the real crystal may well have no moments on Ir, and no order of them. In our tests K₂OsBr₆ and Ba₂YIrO₆ kept their moments even with the coupling, though both are really non-magnetic (Warzanowski et al., doi:10.1103/PhysRevB.108.125120, 2023; and Hammerath et al., arXiv:1707.06027, 2017)."]}, "run_times": {"this_property": ["r²SCAN single point with electric field gradients (40 atoms, 200 k-points, spin-polarised): 2.2 min on 16 vCPUs (Intel Xeon).", "r²SCAN single point (40 atoms, 200 k-points, spin-polarised): 2.6 min on 16 vCPUs (AMD EPYC).", "Together these used 77 vCPU-minutes."]}}